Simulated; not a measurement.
{"material": "amorphous SiO₂/largely crystalline HfO₂ with an oxide layer of 75% Sc and 25% Ti", "family": "dipole layers between amorphous silica and largely crystalline hafnia", "design": {"dopant": "Ti", "codopant": "Sc", "share": 75}, "added_cations_1e14_per_cm2": {"Sc": 5.44, "Ti": 1.81}, "method": "Learned potentials made this structure. NEP89 quenched the two films, and PET-MAD relaxed them, and then, with every mass set to 25 u, melted the middle of the stack at 5000 K, held it at 3200 K for 4.5 ps, cooled it to 1400 K in 9 ps and then to 100 K, and relaxed it. r²SCAN at 500 eV (PAW, Γ point, dipole correction) then relaxed it for up to 12 steps, towards 0.12 eV/Å. Atoms tagged 0 stayed where the potentials put them, and those tagged 2 moved as one body. The undoped stacks' and crystalline oxides' values were calculated beforehand in the DFT code, with the same PAW files. A threshold shift is the vacuum step of a blank, which is the same stack with a layer of HfO₂, less this stack's.", "check_against_measurements": "This method missed its check: for six elements, differences between mean shifts were 0.32 V off, where 0.25 was allowed and predicting no change gives 0.44. That supports a large change's direction, and not its size. The other quantities are unchecked. Measured with Sc alone, in other stacks: −0.05 V for a whole film of its oxide, with fixed charge taken out (Adachi et al., ECS Transactions 11(4), 157, 2007). Measured with Ti alone, in other stacks: about +0.25 V for 1 nm of its oxide (Maeng et al., Applied Physics Letters 96, 082905, 2010).", "limits": "There is no silicon channel, gate metal or fixed charge, and the layer was put at the interface by hand. The potentials have no explicit long-range electrostatics. PET-MAD's energies favour large dipoles more than r²SCAN's do, so it probably exaggerates differences between layers. The slab's free faces can set its gap. The melt's height is fixed by an assumed volume for each oxide, which the added thickness mostly repeats.", "note": "This is one small glass. Its step scatters from glass to glass by 0.6 to 1.2 V, depending on the layer, so only the mean of many is a prediction. A state's shares are as the DFT code divides it among the atoms, and another division would give other shares.", "zero_of_the_shifts": "The blank only adds HfO₂ to HfO₂, which should shift nothing, yet its vacuum step lies 0.26 ± 0.05 V from that of the stack with no layer, for an unknown cause. So the zero of these shifts is unsure by about that much, and those from the blank were mostly more negative than the measured ones. This layer's mean shift is negative from the blank and positive from the stack with no layer, so the calculation doesn't show which way it moves a threshold.", "threshold_shift_of_all_cells_V": {"mean": -0.134, "standard_error": 0.06, "cells": 128, "mean_from_the_stack_with_no_layer": 0.131}, "r2SCAN": {"vacuum_step_hafnia_less_silica_eV": -1.349, "slab_gap_eV": 3.163, "highest_filled_state_shares": {"O": 0.93, "Si": 0.01, "Hf": 0.03, "Ti": 0.0, "Sc": 0.04}, "lowest_empty_state_shares": {"O": 0.22, "Si": 0.0, "Hf": 0.06, "Ti": 0.72, "Sc": 0.0}, "threshold_shift_V": 0.433, "largest_force_left_eV_per_angstrom": 0.082, "dopants": {"Sc": {"effective_coordination_number": 4.53, "oxygen_bond_angstrom": 2.057, "share_of_its_oxygens_on_Si": 0.52, "share_of_its_oxygens_on_Hf": 0.57}, "Ti": {"effective_coordination_number": 4.97, "oxygen_bond_angstrom": 1.916, "share_of_its_oxygens_on_Si": 0.18, "share_of_its_oxygens_on_Hf": 0.91}}, "Si_O_Si_bridges": 40, "oxygens_on_one_Si": 16, "O_O_bonds": 0}, "structure_from_the_learned_potentials": {"cell_angstrom": [10.5, 10.5, 29.0], "elements": "O O O O O O O O O O Si O O Si O Si O Si Si Si O O Si O Si Si O O O O O O O O O Si Si Si Si O O O O Si Si Si Si O O O O O O Si O Si Si Si O Si Si O O O Si O O O O O O O O O Hf O O Hf O O O O Hf Hf O Hf Hf O O O O O O O Hf Hf Hf O O O Hf O O O O Hf O O O O O Hf Hf O O O O Hf O O O Hf Hf O O Hf Hf O O O Hf O Hf O O Hf Hf O Hf O Hf O O O O O O O O Ti O O Sc Sc O O O O Sc Sc Ti O Sc Sc O", "tags": "111111010110011001101100110001111110100000001100101011010100010101000000212212122222111121121111122112211112221212222211212122112222211111212211111111111111111111111", "positions_angstrom": [[3.373, 4.745, 12.953], [2.992, 9.923, 14.992], [9.509, 9.881, 10.855], [1.443, 0.442, 10.023], [9.799, 4.811, 11.266], [8.674, 0.382, 13.571], [4.453, 9.65, 6.919], [0.64, 0.509, 13.935], [8.537, 1.467, 6.471], [8.871, 7.156, 10.769], [2.991, 6.151, 12.179], [7.376, 3.233, 5.158], [0.946, 4.693, 7.16], [3.611, 3.15, 12.558], [5.867, 0.001, 10.68], [6.876, 3.673, 9.081], [5.668, 2.308, 6.683], [6.385, 2.992, 13.286], [1.445, 2.054, 10.441], [7.638, 4.477, 6.199], [7.513, 4.785, 10.091], [6.962, 2.125, 9.578], [7.037, 1.801, 5.943], [3.736, 7.984, 8.978], [8.753, 2.075, 16.391], [10.485, 10.308, 9.642], [4.227, 7.091, 6.572], [0.634, 2.072, 6.751], [2.06, 8.692, 7.053], [9.986, 8.548, 12.92], [3.307, 7.442, 13.052], [3.782, 6.081, 10.718], [7.85, 2.79, 12.691], [0.058, 2.142, 11.234], [9.802, 2.615, 20.039], [10.15, 5.696, 7.183], [8.985, 8.536, 11.579], [1.544, 3.213, 7.489], [5.978, 0.838, 9.33], [6.539, 0.26, 5.566], [0.088, 8.867, 8.885], [5.784, 6.479, 8.548], [7.687, 3.846, 7.697], [4.573, 2.698, 7.809], [6.019, 9.195, 11.612], [4.751, 7.01, 9.762], [0.469, 8.68, 7.303], [9.09, 5.178, 6.058], [5.627, 7.869, 10.804], [5.279, 3.87, 8.723], [1.343, 6.057, 12.152], [10.352, 9.984, 6.527], [2.714, 2.554, 11.349], [9.937, 9.948, 13.835], [9.738, 0.863, 8.658], [0.116, 5.098, 12.641], [5.798, 6.813, 6.941], [8.92, 5.622, 10.177], [4.536, 1.378, 8.765], [9.944, 0.983, 7.057], [3.575, 8.362, 7.389], [9.97, 9.208, 15.286], [6.461, 5.6, 6.112], [3.251, 2.461, 13.997], [6.073, 9.755, 6.782], [5.188, 3.108, 12.164], [9.519, 5.755, 8.677], [6.605, 8.215, 6.63], [3.15, 3.108, 7.148], [6.627, 10.364, 8.198], [1.504, 2.949, 9.077], [10.481, 7.232, 6.786], [4.702, 1.311, 22.025], [8.958, 3.347, 15.438], [1.2, 8.032, 23.414], [1.198, 9.286, 21.831], [5.324, 9.612, 12.993], [6.449, 5.448, 22.314], [5.491, 9.843, 15.554], [1.202, 6.561, 22.027], [6.448, 4.073, 23.784], [8.196, 9.288, 21.832], [9.95, 5.449, 22.314], [4.702, 2.78, 23.416], [6.955, 7.849, 18.779], [1.271, 3.825, 19.736], [6.628, 1.137, 18.287], [1.118, 2.142, 18.59], [8.199, 6.564, 22.024], [8.416, 10.482, 18.265], [1.094, 4.902, 18.012], [1.203, 4.035, 21.834], [8.308, 5.326, 18.438], [10.123, 1.234, 16.59], [0.136, 7.184, 15.021], [1.179, 9.025, 19.681], [1.26, 10.26, 15.922], [2.952, 1.633, 23.842], [2.949, 4.074, 23.793], [2.751, 10.37, 20.054], [8.106, 9.189, 19.713], [9.945, 1.634, 23.842], [2.952, 6.884, 23.842], [1.409, 5.657, 15.368], [9.787, 7.987, 19.502], [4.454, 8.387, 14.473], [5.813, 1.72, 14.174], [6.449, 9.324, 23.79], [8.2, 1.316, 22.016], [4.7, 6.563, 22.023], [4.745, 1.027, 17.579], [9.947, 0.198, 22.315], [4.627, 4.248, 19.75], [6.448, 6.882, 23.841], [9.95, 6.884, 23.84], [4.706, 9.287, 21.829], [4.697, 4.036, 21.833], [2.949, 0.198, 22.314], [1.621, 7.336, 18.67], [10.072, 10.446, 20.152], [1.199, 1.311, 22.031], [2.549, 6.321, 16.976], [4.701, 8.032, 23.414], [1.223, 10.17, 18.002], [2.95, 9.325, 23.783], [8.2, 2.782, 23.41], [2.886, 1.107, 18.45], [6.496, 5.244, 20.175], [8.2, 4.04, 21.828], [6.454, 1.631, 23.839], [8.199, 8.033, 23.415], [9.948, 4.076, 23.786], [6.452, 0.196, 22.314], [3.295, 2.777, 19.45], [4.724, 5.69, 18.348], [8.17, 3.829, 19.731], [10.15, 6.309, 18.439], [2.399, 1.537, 16.369], [1.2, 2.784, 23.419], [8.478, 2.511, 18.0], [2.951, 5.446, 22.319], [9.945, 9.325, 23.787], [6.593, 0.099, 20.046], [2.857, 5.127, 20.251], [5.86, 7.03, 14.25], [4.06, 7.18, 16.098], [6.448, 4.294, 14.278], [1.527, 8.073, 16.16], [10.096, 5.166, 20.171], [9.995, 1.248, 18.728], [7.397, 1.211, 16.189], [9.475, 6.516, 16.429], [6.817, 0.067, 14.382], [9.713, 2.2, 12.944], [3.482, 4.52, 16.176], [0.564, 3.748, 13.431], [7.531, 8.914, 12.14], [6.322, 2.88, 19.288], [4.161, 0.997, 15.397], [8.151, 5.128, 15.166], [6.537, 6.181, 18.332], [9.597, 5.875, 13.711], [5.146, 5.553, 15.316], [2.051, 3.622, 15.204], [6.737, 5.676, 16.536]]}, "structure_after_r2SCAN": {"cell_angstrom": [10.5, 10.5, 29.0], "elements": "O O O O O O O O O O Si O O Si O Si O Si Si Si O O Si O Si Si O O O O O O O O O Si Si Si Si O O O O Si Si Si Si O O O O O O Si O Si Si Si O Si Si O O O Si O O O O O O O O O Hf O O Hf O O O O Hf Hf O Hf Hf O O O O O O O Hf Hf Hf O O O Hf O O O O Hf O O O O O Hf Hf O O O O Hf O O O Hf Hf O O Hf Hf O O O Hf O Hf O O Hf Hf O Hf O Hf O O O O O O O O Ti O O Sc Sc O O O O Sc Sc Ti O Sc Sc O", "tags": "111111010110011001101100110001111110100000001100101011010100010101000000212212122222111121121111122112211112221212222211212122112222211111212211111111111111111111111", "positions_angstrom": [[3.424, 4.638, 12.868], [3.164, 9.86, 14.84], [9.551, 9.862, 10.863], [1.498, 0.4, 9.939], [9.822, 4.732, 11.182], [8.817, 0.291, 13.595], [4.453, 9.65, 6.919], [0.792, 0.347, 13.843], [8.537, 1.467, 6.471], [8.847, 7.122, 10.773], [3.022, 6.063, 12.136], [7.376, 3.233, 5.158], [0.946, 4.693, 7.16], [3.734, 3.06, 12.459], [5.889, -0.003, 10.678], [6.876, 3.673, 9.081], [5.668, 2.308, 6.683], [6.532, 2.864, 13.2], [1.519, 1.998, 10.398], [7.638, 4.477, 6.199], [7.495, 4.788, 10.092], [6.965, 2.122, 9.565], [7.037, 1.801, 5.943], [3.736, 7.984, 8.978], [8.937, 1.816, 16.252], [10.504, 10.311, 9.632], [4.227, 7.091, 6.572], [0.634, 2.072, 6.751], [2.06, 8.692, 7.053], [10.022, 8.438, 12.872], [3.246, 7.341, 13.051], [3.82, 6.049, 10.69], [7.972, 2.658, 12.556], [0.15, 2.047, 11.217], [9.943, 2.302, 19.922], [10.15, 5.696, 7.183], [9.002, 8.508, 11.554], [1.544, 3.213, 7.489], [5.978, 0.838, 9.33], [6.539, 0.26, 5.566], [0.088, 8.867, 8.885], [5.784, 6.479, 8.548], [7.687, 3.846, 7.697], [4.573, 2.698, 7.809], [6.032, 9.169, 11.571], [4.758, 7.002, 9.744], [0.469, 8.68, 7.303], [9.09, 5.178, 6.058], [5.672, 7.848, 10.76], [5.279, 3.87, 8.723], [1.382, 5.948, 12.046], [10.352, 9.984, 6.527], [2.836, 2.467, 11.253], [10.059, 9.826, 13.804], [9.738, 0.863, 8.658], [0.181, 4.97, 12.532], [5.798, 6.813, 6.941], [8.914, 5.597, 10.164], [4.536, 1.378, 8.765], [9.944, 0.983, 7.057], [3.575, 8.362, 7.389], [10.125, 9.058, 15.234], [6.461, 5.6, 6.112], [3.393, 2.341, 13.882], [6.073, 9.755, 6.782], [5.319, 3.057, 12.102], [9.519, 5.755, 8.677], [6.605, 8.215, 6.63], [3.15, 3.108, 7.148], [6.627, 10.364, 8.198], [1.504, 2.949, 9.077], [10.481, 7.232, 6.786], [4.941, 1.03, 21.872], [9.166, 3.058, 15.253], [1.438, 7.751, 23.262], [1.436, 9.005, 21.678], [5.299, 9.528, 12.936], [6.687, 5.166, 22.161], [5.653, 9.65, 15.457], [1.441, 6.279, 21.874], [6.687, 3.791, 23.632], [8.435, 9.007, 21.679], [10.188, 5.168, 22.161], [4.94, 2.499, 23.263], [7.182, 7.618, 18.673], [1.54, 3.618, 19.576], [6.827, 0.879, 18.147], [1.33, 1.907, 18.522], [8.438, 6.282, 21.871], [8.643, 10.248, 18.125], [1.32, 4.678, 17.844], [1.441, 3.753, 21.682], [8.53, 5.036, 18.22], [10.329, 1.024, 16.488], [0.294, 7.069, 14.859], [1.407, 8.794, 19.528], [1.452, 10.122, 15.797], [3.19, 1.352, 23.689], [3.188, 3.792, 23.64], [2.984, 10.116, 19.917], [8.353, 8.949, 19.566], [10.183, 1.353, 23.689], [3.19, 6.603, 23.689], [1.551, 5.522, 15.191], [10.02, 7.725, 19.359], [4.506, 8.252, 14.409], [5.975, 1.576, 14.06], [6.688, 9.043, 23.637], [8.439, 1.034, 21.863], [4.938, 6.281, 21.87], [4.945, 0.829, 17.451], [10.186, -0.083, 22.162], [4.89, 3.988, 19.596], [6.687, 6.6, 23.688], [10.188, 6.602, 23.687], [4.944, 9.006, 21.676], [4.935, 3.754, 21.68], [3.188, -0.083, 22.161], [1.827, 7.122, 18.47], [10.304, 10.17, 20.01], [1.437, 1.029, 21.878], [2.706, 6.176, 16.774], [4.94, 7.751, 23.261], [1.453, 9.947, 17.866], [3.188, 9.044, 23.63], [8.438, 2.501, 23.258], [3.098, 0.88, 18.324], [6.757, 4.985, 20.028], [8.438, 3.759, 21.676], [6.693, 1.35, 23.686], [8.437, 7.751, 23.262], [10.187, 3.794, 23.633], [6.69, -0.086, 22.161], [3.522, 2.552, 19.304], [5.038, 5.368, 18.159], [8.38, 3.573, 19.573], [10.354, 6.061, 18.292], [2.587, 1.39, 16.282], [1.438, 2.502, 23.266], [8.669, 2.286, 17.839], [3.189, 5.164, 22.166], [10.183, 9.044, 23.634], [6.82, -0.169, 19.901], [3.112, 4.895, 20.087], [5.842, 6.872, 13.98], [4.29, 7.047, 16.062], [6.659, 4.125, 14.24], [1.757, 7.936, 15.923], [10.307, 4.884, 20.005], [10.194, 1.013, 18.607], [7.574, 0.966, 16.064], [9.718, 6.351, 16.316], [6.919, -0.138, 14.23], [9.801, 2.083, 12.935], [3.65, 4.413, 15.973], [0.675, 3.64, 13.32], [7.555, 8.939, 12.14], [6.534, 2.607, 19.169], [4.334, 0.892, 15.276], [8.394, 4.909, 15.108], [6.796, 5.96, 18.163], [9.685, 5.731, 13.629], [5.347, 5.447, 15.186], [2.193, 3.527, 15.042], [6.997, 5.683, 16.334]]}, "run_times": ["melt and quench of 2 cells with the learned potential PET-MAD, 64 runs (165 atoms): 2,443 to 5,454 s each on 4 vCPUs (AMD EPYC, Intel Xeon).", "r²SCAN relaxation, 128 runs (165 atoms): 82 to 1,142 s each on 16 vCPUs (AMD EPYC, Intel Xeon).", "HSE06 single point, 4 runs (165 atoms): 401 to 666 s each on 16 vCPUs (AMD EPYC)."]}